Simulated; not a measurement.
{"formula": "Pd12AgSn3", "space_group": "P4/mmm", "property": "Bader charges", "method": {"name": "r²SCAN, with Bader's analysis of the density", "program": "our DFT code", "known_error": "In our tests on over 100 crystals, our DFT code's and VASP's mean charges of an element differed by 0.01 e in the median, and by about 0.3 e at most, in perchlorates, where our DFT code's match a calculation with all the electrons."}, "notes": ["Sites are numbered by element in the order of the structure's list, and are given only where an element's atoms differ by 0.05 e or more.", "A Bader charge is not an oxidation state: in a salt it's usually smaller, and in an alloy it also counts how the atoms share the space.", "Our own script averages the atoms' charges, and gives any maximum of the density on a bond between two like atoms of a non-metal or metalloid to those atoms.", "Electrons between the atoms, as in an electride, count as an atom's unless the density has a maximum there.", "The values leave out spin–orbit coupling."], "values": {"mean_charges_e": {"Pd": -0.23, "Ag": 0.15, "Sn": 0.89}, "charges_of_unlike_sites_e": {"Pd1": -0.1, "Pd2": -0.29, "Pd3": -0.27, "Pd4": -0.19, "Pd5": -0.28}, "mean_basin_volumes_Å3": {"Pd": 16.1, "Ag": 15.3, "Sn": 15.4}}, "structure": {"cell": {"a": 4.007, "c": 15.839}, "sites": [["Pd", "1a", 0, 0, 0], ["Pd", "1b", 0, 0, 0.5], ["Pd", "2g", 0, 0, 0.25], ["Pd", "4i", 0, 0.5, 0.1249], ["Pd", "4i", 0, 0.5, 0.374], ["Ag", "1c", 0.5, 0.5, 0], ["Sn", "1d", 0.5, 0.5, 0.5], ["Sn", "2h", 0.5, 0.5, 0.2458]], "relaxed_in": "r²SCAN", "starting_structure": "a calculated one from the Alexandria database"}, "ground_state": {"method": "r²SCAN", "program": "our DFT code", "energy_above_hull_meV_per_atom": 23, "magnetic_order": "none"}, "run_times": {"this_property": ["Our DFT code, r²SCAN single point with Bader charges (16 atoms, 864 k-points): 24 s on 16 vCPUs (AMD EPYC)."]}}